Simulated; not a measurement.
{"formula": "Ti4V2Si3C3", "space_group": "C2/c", "property": "orbital make-up of the electronic states", "method": {"name": "r²SCAN, with Löwdin's projections of the states", "program": "our DFT code", "known_error": "In our tests on 61 crystals, our DFT code and VASP agreed within 0.05 eV on a centre and 1 point on a share nine times in ten, but another choice of orbitals often changes a share by 10 to 60% of itself, and typically moves a centre by 0.1 eV, or by 0.3 for an early metal's d and 0.7 for a metal's p."}, "notes": ["Our DFT code projects the states on free atoms' orbitals, made orthogonal by Löwdin's method, and our own script averages over energy, so counts and shares are approximate.", "A shell's centre is the mean energy of the middle 80% of its filled states, over all its element's atoms, and its marks are the means around their 10% and 90% points. Its count includes its share of the bonds, so a formally empty shell has one too.", "Energies are from the Fermi level, and states are counted down to −17 eV. A shell may have gaps between its marks, so its centre is a mean and needn't be a level. Weight in a distant band can pull a mark far out, and the centre too.", "Densities of states are of both spins, and are converged to about 5%, except beside narrow peaks and in dips. Those at the Fermi level are averaged over about 0.1 eV, so beside a steep edge they take in its tail.", "The rest of the states lies in shells that aren't named, such as most elements' outer s, or in no orbital, as between the atoms. Most metals' empty p shells aren't projected on, so their neighbours' counts and shares take in part of that weight."], "values": {"filled_shells": {"Ti 3d": {"electrons_per_atom": 2.9, "centre_eV": -2.8, "lower_mark_eV": null, "upper_mark_eV": -0.5}, "V 3d": {"electrons_per_atom": 3.9, "centre_eV": -2.75, "lower_mark_eV": -6.6, "upper_mark_eV": -0.5}, "Si 3p": {"electrons_per_atom": 2.9, "centre_eV": -3.73, "lower_mark_eV": null, "upper_mark_eV": -1.6}, "C 2p": {"electrons_per_atom": 3.3, "centre_eV": -3.98, "lower_mark_eV": -5.5, "upper_mark_eV": -2.7}}, "states_at_the_fermi_level_per_eV_per_atom": 0.43, "mean_states_per_eV_per_atom_in_ranges_from_the_fermi_level": {"−1.5 to 0 eV": 0.37, "−0.3 to 0 eV": 0.42, "0 to 0.3 eV": 0.48, "0 to 1.5 eV": 0.58}, "shares_at_the_fermi_level_percent": {"Ti 3d": 47, "V 3d": 36, "Si 3p": 9, "C 2p": 3, "the rest": 5}, "states_at_the_fermi_level_per_eV_per_atom_of_its_element": {"Ti 3d": 0.6, "V 3d": 0.93, "Si 3p": 0.15, "C 2p": 0.052}}, "structure": {"cell": {"a": 8.99, "b": 5.192, "c": 12.924, "beta": 103.46}, "sites": [["Ti", "8f", 0.1155, 0.0813, 0.0962], ["Ti", "8f", 0.2168, 0.0844, 0.4038], ["V", "8f", 0.0562, 0.4152, 0.9147], ["Si", "4e", 0, 0.8762, 0.25], ["Si", "8f", 0.1461, 0.4384, 0.2496], ["C", "4c", 0.25, 0.25, 0], ["C", "8f", 0.0825, 0.2525, 0.5]], "relaxed_in": "r²SCAN", "starting_structure": "a calculated one from the Open Quantum Materials Database"}, "ground_state": {"method": "r²SCAN", "program": "our DFT code", "energy_above_hull_meV_per_atom": 45, "magnetic_order": "none"}, "notes_on_the_results": {"notes": ["Part of Ti 3d lies far down, among the s bands, which pull its lower mark down to −7.2 eV, so that isn't given as a value.", "Part of Si 3p lies far down, among the s bands, which pull its lower mark down to −8.2 eV, so that isn't given as a value.", "Within 1.5 eV of the Fermi level the density of states, per eV and atom and averaged over about 0.1 eV, is highest (0.80) at the upper end of that range. Within 1.5 eV of the Fermi level it is lowest (0.31) at −1.15 eV."]}, "run_times": {"this_property": ["Our DFT code, r²SCAN single point with density of states (24 atoms, 8×8×8 k-mesh, 15×15×15 k-mesh for the density of states): 25 min on 16 vCPUs (Intel Xeon)."]}}